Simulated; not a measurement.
{"formula": "Na2U(PO4)2", "space_group": "P-3", "property": "effective masses", "method": {"name": "r²SCAN+U without spin–orbit coupling or phonons, as the bare bands' conductivity masses, averaged over each edge's carriers at 300 K", "program": "The DFT code and BoltzTraP2 26.3.1"}, "notes": ["A carrier's mass is the harmonic mean over directions.", "The distance to the next band is the least at one k-point, among the states within 0.1 eV of the edge.", "A density-of-states mass is that of one band with both spins which would hold as many carriers.", "The moments are held in their order, which a real crystal may have lost at 300 K. Another order, even of nearly the same energy, can halve or double a heavy mass.", "Values are capped at 50 mₑ. A heavier mass is only rough, and the interpolation's noise can make it far too light.", "These masses can depend strongly on the U, and with the same U two codes differed by a quarter in one of our tests. Real carriers in such a crystal may hop as small polarons, which are left out.", "In reality an actinide's 5f bands are much changed by spin–orbit coupling and by correlation, which are left out, so the figures for any edge that is made of them are only a rough guide.", "The remaining notes are on the crystal's structure and ground state.", "The ground state's moments on uranium are the spins alone, without the orbital moments that spin–orbit coupling brings. The real moments on uranium, and their order, may be quite different, or they may vanish.", "In our tests on UO₂, CeO₂ and CeF₃, the gap in r²SCAN+U was about 1 to 3 eV too narrow (against the measured gaps in Chen and Kaltsoyannis, J. Phys. Chem. C 126, 11426, 2022; Lukens et al., Chemical Science, 2023; and Itoh et al., Journal of Luminescence, 2009).", "With spin–orbit coupling a gap in r²SCAN+U is usually too narrow, so it needn't be nearer the real one than the gap without.", "r²SCAN+U can choose the wrong magnetic order, or give one to a crystal that really has none."], "caution": "Some of these results are doubtful; see the notes after them.", "values": {"electron_mass_mₑ": 17, "electron_masses_by_direction_mₑ": {"in the ab plane": 12, "along c": "over 50"}, "electron_density_of_states_mass_mₑ": 14, "effective_density_of_conduction_states_at_300_K_per_cm3": 1.3e+21, "conduction_bottom_at": "L", "distance_to_the_next_conduction_band_of_its_spin_eV": 0.0, "distance_to_the_conduction_bottom_of_the_other_spin_eV": 0.8, "hole_mass_mₑ": "over 50", "hole_masses_by_direction_mₑ": {"in the ab plane": "over 50", "along c": "over 50"}, "hole_density_of_states_mass_mₑ": 26, "effective_density_of_valence_states_at_300_K_per_cm3": 3.3e+21, "valence_top_at": "K", "distance_to_the_next_valence_band_of_its_spin_eV": 0.03, "distance_to_the_valence_top_of_the_other_spin_eV": 1.62}, "structure": {"cell": {"a": 5.055, "c": 8.717}, "sites": [["Na", "2d", "1/3", "2/3", 0.3506], ["U", "1a", 0, 0, 0], ["P", "2d", "1/3", "2/3", 0.7755], ["O", "2d", "1/3", "2/3", 0.6038], ["O", "6g", 0.0488, 0.3771, 0.84]], "relaxed_in": "r²SCAN+U (U = 1 eV on uranium)", "starting_structure": "a calculated one, made by putting other elements into a structure from the Materials Project or the Crystallography Open Database and relaxing it with the learned potential PET-OMat"}, "ground_state": {"method": "r²SCAN+U", "program": "dft", "energy_above_hull_meV_per_atom": 9, "magnetic_order": "ferromagnetic", "kind_of_order_is_decided_in_this_method": false}, "notes_on_the_results": {"notes": ["Electrons, whose edge lies at L: 11.6 mₑ in the ab plane and 2200 along c, with a harmonic mean of 17.4. Their density-of-states mass, that of one band with both spins which would hold as many carriers as all their valleys do, is 13.8 mₑ. At the edge's own wavevector, the next band of its spin lies 0.14 eV higher. Among the states within 0.1 eV of the edge, that vertical distance falls to zero. The other spin's edge lies about 0.80 eV higher.", "The valence band comes within 0.02 eV of its top at L too.", "Holes, whose edge lies at K: 110 mₑ in the ab plane and 1800 along c, with a harmonic mean of 160. Their band comes within 0.02 eV of that edge at L, where the gap counts as direct. Their density-of-states mass, that of one band with both spins which would hold as many carriers as all their valleys do, is 25.8 mₑ. At the edge's own wavevector, the next band of its spin lies 0.05 eV lower. Among the states within 0.1 eV of the edge, that vertical distance falls to about 0.03 eV. The other spin's edge lies about 1.62 eV lower.", "The gap of these bands, 2.15 eV, is well under HSE06's, 3.59, so their edges may be other states than the real ones, or have other shapes.", "The remaining notes are on the crystal's structure and ground state.", "The magnetic order is undecided, since the lowest states are too close to rank with confidence."], "on_the_method": {"known_error": "We have no test on magnets or on bands as narrow as its electrons' and holes', whose masses depend strongly on the functional and the U, and whose real carriers often hop as small polarons."}}, "run_times": {"this_property": ["r²SCAN+U single point with band energies, 4 runs (13 atoms, 288 k-points, spin-polarised): from 13 s (bands at 56 k-points) to 33 s (bands at 320 k-points) on 16 vCPUs, summing to 1.7 min.", "BoltzTraP2, band interpolation and Boltzmann transport (13 atoms, 4 bands, 86 irreducible k-points): 4 s on 4 vCPUs (Intel Xeon).", "Together these used 28 vCPU-minutes."]}}